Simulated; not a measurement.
{"step": "Ru(chd)(CO)3* → Ru(cyclo[CH2CHCHCHCHCH])(CO)3* + H*", "covered_by": "chd*, 2 in the cell, or 1.2 a nm²", "abbreviations": {"chd": "1,3-cyclohexadiene, C6H8"}, "face": "Ru(10-15)", "about": "Part of a network of reactions for the thermal atomic layer deposition of Ru on itself. The slab was cut from the crystal at rev-vdW-DF2's lattice (a = 2.711, c = 4.276 Å), and is 7.2 Å thick, with its lowest 50% of atoms held. It has narrow (0001) terraces, between steps of both close-packed sorts. In rev-vdW-DF2's tests of this slab with Cl, CO and an adatom, a finer k-mesh than the energies' moved an energy of adsorption by up to 0.01 eV (0.6%), a wider cell (where the site was the same) by 0.01 eV (0.6%), and more held layers by 0.13 eV (7.0%), where the percentages are of those energies' mean size.", "method": "Plane-wave PAW DFT in our DFT code. rev-vdW-DF2 made the structures and vibrations, from starts that learned potentials proposed, and r²SCAN+rVV10, optB88-vdW and RPBE are single points on those structures. optB88-vdW is close kin to rev-vdW-DF2, so their agreement shows little. RPBE has no dispersion, so it binds large fragments too weakly, to the slab and to each other. A star marks what is adsorbed. Energies are electronic, with no zero-point energy unless they say so. PET-MAD ran with D3 dispersion. The slab is Ru100, with its lowest 50 atoms held, in a cell of 1.69 nm² by 27.5 Å, with a dipole correction. Its k-mesh is 2×2 shifted for structures and 2×2 shifted for energies, which are extrapolated from a Gaussian smearing of 0.2 eV. Each energy had a search for lower electronic states. rev-vdW-DF2's also tested for a magnet, and the other methods have spin only where it found one. In a bond or a structure the slab's atoms are marked (s) and the layer's (l), and z is from the slab's highest atom under the layer alone. Atoms count as bonded within 1.22 times the sum of their covalent radii plus 0.1 Å, and hollows of different stacking aren't told apart. Wavenumbers are with the slab held still, so by the reduced mass the stretch of a bond to one of its atoms is too low, by up to about half where that atom is much the lighter. The layer is held still too, so the stretch of a heavy atom's bond to one of its light atoms can be several times too low. The layer's copies are spectators, and whatever the equation names is added to them. Every structure has that same count, which stay whole on the slab but are arranged anew, and its energy is taken against the layer alone, as its own search arranged it, which needn't be the lowest way. What is added can squeeze the spectators into the rest of a small cell, which can cost more than on a wide face at this coverage. Only a metal atom that is added, bare or in a complex, may bond to spectators, and not if one of its ligands is their like. Any other bond to one counts as another species, and so as another step. Whether such a layer would form, or last at a process's temperature, isn't tested here. Each reactant and product is at its lowest found, in a cell of its own with the whole layer. But Ru(chd)(CO)3* was sought by landing the free molecule, so a lower form may lie behind a barrier. A path may pass through such a form, and the values still count from the given one.", "the_layer_alone_in_rev-vdW-DF2": {"copies_by_their_bonds": {"C to 1 Ru (×4)": 2}}, "search": "The learned potential PET-MAD began 18 scans and 40 guesses with the bonds half made, tried tops in 112 further arrangements of the spectators, and refined the lowest. A further search put DFT's top on the clean face among the spectators. Another search began from a low pose of Ru(chd)(CO)3* that DFT had relaxed, and DFT also tried pulling that apart. DFT tried only the lowest few paths, and a lower one may exist. Moves between sites, of the spectators too, are taken to be faster than the step.", "known_errors": ["Against 15 barriers of small molecules on Ru, Rh, Ir and NiAl, derived from measurements (three are those of functionals that match molecular beams, one of them RPBE), the mean absolute error was 0.41 eV (46% of the mean size) in rev-vdW-DF2, 0.50 (55%) in r²SCAN+rVV10, 0.35 (39%) in optB88-vdW and 0.16 (18%) in RPBE. On average rev-vdW-DF2 put the 7 from the gas 0.56 eV (77%) too low, the 5 splittings on the surface 0.29 eV (31%) too low and the 3 recombinations 0.28 eV (22%) too high. In rev-vdW-DF2, 29 differences between them of over 0.2 eV (0.87 on average) were 58% off, and 86% had the right sign. So rev-vdW-DF2 missed our pass mark (0.2 eV and 25%, with differences under 50% off and 85% right in sign). RPBE met it. Trends between faces are barely tested. No measured case had a halogen, a precursor or a large ligand, or was on Mo or a silicide.", "In all 26 whole reactions that were checked against tabulated enthalpies (of metal halides, carbonyls and RuO₄), all four methods put the way from the gaseous precursor to the film too far uphill, by a mean 1.6 to 1.9 eV a molecule (47% to 57% of the mean size). Their spread doesn't show this error, and how it's shared among the steps is unknown.", "That check is of clean faces. Among spectators only two values were checked, water's binding among O on Ru and CO's barrier to burning among O on Rh (with 0.44 of a layer, against the measured 0.5), and the mean absolute error was 0.18 eV (20% of the mean size) in rev-vdW-DF2, 0.33 (37%) in r²SCAN+rVV10, 0.18 (21%) in optB88-vdW and 0.27 (30%) in RPBE. These are too few for a pass.", "A lower arrangement may exist. A fragment that is no step's reactant has seldom had such a start.", "Of 161 random states and tops on covered faces, a search twice as long from another seed found one lower by over 0.1 eV for 29 (18%), by 1.12 eV at most, and only a higher one for 25. It found one for 1 of the 2 that had none.", "In 14 random cases with no spin in the narrower cells, VASP's r²SCAN+rVV10 gave the saddles' heights over their two ends within 0.008 eV of this program's on average (1.0% of their mean size), and 0.04 eV at worst."], "outcome": "On the lowest proposed path DFT found no saddle, and its start relaxed straight to the products. The top is no stationary point: DFT relaxed it with its reacting coordinates held where PET-MAD's path was highest, and with springs on any other bond within the adsorbate that was about to part.", "top_above_the_reactants_eV": {"covered": {"r²SCAN+rVV10": 0.42, "optB88-vdW": 0.47, "RPBE": 0.58}, "clean": {"r²SCAN+rVV10": 0.18, "optB88-vdW": 0.47, "RPBE": 0.88}}, "top_above_the_free_molecule_eV": {"covered": {"r²SCAN+rVV10": -4.26, "optB88-vdW": -3.38, "RPBE": -0.39, "signs": "agree"}, "clean": {"r²SCAN+rVV10": -4.88, "optB88-vdW": -3.81, "RPBE": -1.03}}, "entrance": "PET-MAD pressed the molecule through the layer onto the slab and lifted it off in several ways, and DFT relaxed only the highest point of the lowest one or two, with the height of its centre held and springs that keep its bonds from stretching far, which can raise it. A point whose layer then moved by over 0.8 Å is passed over, so the easiest way in may be lower. It lay 5.6 Å from the slab, and at -0.19 eV against the free molecule in rev-vdW-DF2. So no clear barrier over the gas was seen, but the potential may hide one further in. The layer moved by up to 0.4 Å in that relaxation, so a point further in may lie higher.", "rates": {"about": "By transition-state theory, at kT/h over the highest in free energy of the top and the two sides, with no tunnelling, diffusion or count of equivalent paths. Where two fragments meet, a constant is per site, and is to be multiplied by both coverages. The adsorbate's atoms vibrate harmonically on a rigid slab, with imaginary modes and those under 50 cm⁻¹ raised to that, which understates the entropy of what is loosely bound. They leave out the layer's own vibrations and the entropy of its arrangements. The products apart have no energy here, so no rise to them is counted.", "°C": [200, 300, 400], "forward": {"rev-vdW-DF2_zero_point_change_to_the_top_eV": -0.16, "rev-vdW-DF2_prefactor_over_the_top_at_300_°C_per_s": "4.5e+12", "log10_rate_constant_per_s": {"rev-vdW-DF2": [11.0, 11.3, 11.6], "r²SCAN+rVV10": [9.8, 10.4, 10.8], "optB88-vdW": [9.3, 9.9, 10.4], "RPBE": [8.1, 9.0, 9.6], "range": [2.9, 2.3, 2.0], "range_without_RPBE": [1.7, 1.4, 1.2]}}, "from_the_gas": {"about": "Of an ideal gas that is trapped at every collision, and then either leaves or takes this step, on 15 sites a nm². It assumes a free way to where the path begins, which may be a ready hole in the layer, so the real chance may be orders of magnitude lower.", "collisions_per_site_and_s_at_10_Pa": [5000.0, 4500.0, 4200.0], "log10_chance_per_collision_if_the_way_in_is_free": {"rev-vdW-DF2": [0.0, 0.0, 0.0], "r²SCAN+rVV10": [0.0, 0.0, 0.0], "optB88-vdW": [0.0, 0.0, 0.0], "RPBE": [-0.6, -1.6, -2.3], "range": [0.6, 1.6, 2.3], "range_without_RPBE": [0.0, 0.0, 0.0]}}}, "in_rev-vdW-DF2": {"apart": {"Ru(chd)(CO)3*": "Ru to 3 Ru; C to 1 Ru (×5); O to 1 Ru (×2); C to 2 Ru", "H*": "H to 3 Ru"}, "along_the_path": {"top": {"eV_against_the_top_on_the_structures_mesh": 0.0, "parting_C11–H12_Å": 1.46, "bonded": "Ru to 5 Ru; C to 1 Ru (×5); H to 1 Ru; C to 2 Ru; C to 3 Ru; O to 1 Ru"}, "after": {"eV_against_the_top_on_the_structures_mesh": -0.47, "parting_C11–H12_Å": 2.19, "bonded": "Ru to 5 Ru; C to 1 Ru (×5); H to 3 Ru; C to 2 Ru; C to 3 Ru; O to 1 Ru"}}, "at_the_top": {"bonds_to_the_slab_Å": {"Ru1–Ru(s)": [2.62, 2.75, 2.82, 2.96, 2.96], "C2–Ru(s)": [2.26], "C4–Ru(s)": [2.15], "C6–Ru(s)": [2.22], "C11–Ru(s)": [2.26], "H12–Ru(s)": [1.76], "C14–Ru(s)": [2.18], "C16–Ru(s)": [2.05, 2.19], "C20–Ru(s)": [2.12, 2.18, 2.45], "O21–Ru(s)": [2.32]}, "own_bonds_Å": {"C2–C4": 1.42, "Ru1–C6": 2.41, "C4–C6": 1.5, "Ru1–H7": 1.79, "C6–H7": 1.18, "C6–C8": 1.55, "C8–C11": 1.51, "C2–C14": 1.45, "C11–C14": 1.45, "Ru1–C16": 2.14, "C16–O17": 1.2, "Ru1–C18": 1.87, "C18–O19": 1.16, "Ru1–C20": 2.08, "C20–O21": 1.3}, "bader_charge_e": -1.53, "bader_charges_e": {"Ru1": 0.5, "C2": -0.11, "C4": -0.12, "C6": -0.21, "C8": 0.06, "C11": -0.1, "C14": -0.11, "C16": 0.56, "O17": -1.08, "C18": 0.92, "O19": -1.11, "C20": 0.28, "O21": -1.08}, "work_function_eV": {"the_layer_alone": 4.21, "with_it": 4.34}, "wavenumbers_cm-1": "630i 65 71 99 105 112 125 130 141 167 183 201 249 264 269 274 310 317 348 357 371 385 454 479 498 502 531 534 550 588 686 726 781 794 807 841 866 911 955 980 1052 1057 1090 1148 1177 1181 1248 1287 1325 1377 1405 1415 1534 1606 1639 1944 2115 2851 2982 2986 3049 3065 3082", "to_the_nearest_spectators_Å": ["H3–H(l) 2.11", "O21–H(l) 2.30"], "structure_Å": "Ru1 0.00 0.00 1.11; C2 -3.22 -3.04 1.98; H3 -4.23 -2.89 2.36; C4 -2.32 -1.94 1.85; H5 -2.59 -0.99 2.30; C6 -0.87 -2.20 1.53; H7 -0.19 -1.46 2.12; C8 -0.40 -3.45 2.32; H9 -0.41 -3.21 3.40; H10 0.64 -3.70 2.05; C11 -1.31 -4.64 2.08; H12 -0.64 -5.24 0.94; H13 -1.06 -5.53 2.68; C14 -2.73 -4.40 1.90; H15 -3.43 -5.21 2.10; C16 1.99 0.55 1.66; O17 2.50 0.88 2.69; C18 -0.54 0.69 2.76; O19 -0.88 1.15 3.76; C20 -0.99 1.65 0.32; O21 -1.70 2.54 0.92; Ru(s) 0.74 -0.07 -1.61; Ru(s) -0.59 -2.29 -0.67; Ru(s) -1.91 0.07 -0.86; Ru(s) 2.72 -0.53 0.08; Ru(s) 1.43 1.93 0.05; Ru(s) -3.18 -2.18 -0.11; Ru(s) -1.89 -4.57 -0.10; Ru(s) -0.54 2.33 -1.64; Ru(s) -3.14 2.49 -0.90; H(l) -4.89 -0.88 2.33; H(l) -2.53 4.53 1.72"}}, "doubts": ["Some of these results are doubtful; see the notes after them."], "notes_on_the_results": {"doubts": ["Ru(chd)(CO)3* has a ring that lies on the surface, and holds its Ru by only one carbon, so it's well on the way to splitting.", "In rev-vdW-DF2 1 of 7 starts of Ru(chd)(CO)3* didn't stay as they were. The lowest of those became Ru(chd)(CO)2* + CO*, 0.32 eV above the given state, which may be short-lived.", "In rev-vdW-DF2 1 of 5 starts of Ru(chd)(CO)3* on the clean face didn't stay as they were. The lowest of those became Ru(chd)(CO)2* + CO*, 0.67 eV below the given state, which may be short-lived.", "On PET-MAD 11 of 64 starts of Ru(chd)(CO)3* on the clean face broke up, so it may split as it lands. Its state is only the lowest that stayed whole.", "Another path has a saddle in rev-vdW-DF2, at +0.42 eV from this top."]}, "run_times": ["a search for a fragment's layers with the learned potential PET-MAD (198 atoms): 7,000 s on 16 vCPUs (AMD EPYC).", "anneals by molecular dynamics, and relaxations with a learned potential, and not DFT (128 atoms): 88 s on one shared H100.", "relaxations with a learned potential, and not DFT (128 atoms): 2 s on one shared H100.", "rev-vdW-DF2 relaxation of a slab in our DFT code, 4 runs (128 atoms): 254 to 761 s each on 16 vCPUs (AMD EPYC).", "rev-vdW-DF2 single point on a slab in our DFT code, with a search for lower electronic states, 4 runs (128 to 149 atoms): 204 to 1,823 s each on 16 vCPUs (AMD EPYC, Intel Xeon).", "a search for a fragment's poses with the learned potential PET-MAD (121 atoms): 1,047 s on 16 vCPUs (AMD EPYC).", "a search for a step's saddles with the learned potential PET-MAD, 4 runs (121 to 149 atoms): 1,045 to 4,762 s each on 16 vCPUs (AMD EPYC, Intel Xeon).", "a search for a fragment's poses among spectators with the learned potential PET-MAD (149 atoms): 2,869 s on 16 vCPUs (Intel Xeon).", "rev-vdW-DF2 search for a saddle and its ends in our DFT code, with the learned potential PET-MAD choosing the steps, 4 runs (149 atoms): 2,347 to 31,900 s each on 16 vCPUs (AMD EPYC, Intel Xeon).", "r²SCAN+rVV10 single point on a slab in our DFT code, with a search for lower electronic states, 2 runs (128 to 149 atoms): 577 to 1,207 s each on 16 vCPUs (Intel Xeon).", "optB88-vdW single point on a slab in our DFT code, with a search for lower electronic states, 2 runs (128 to 149 atoms): 95 to 269 s each on 16 vCPUs (AMD EPYC, Intel Xeon).", "RPBE single point on a slab in our DFT code, with a search for lower electronic states, 2 runs (128 to 149 atoms): 75 to 139 s each on 16 vCPUs (AMD EPYC, Intel Xeon).", "rev-vdW-DF2 relaxation of a held top in our DFT code, with the learned potential PET-MAD choosing the steps (149 atoms): 315 s on 16 vCPUs (Intel Xeon).", "rev-vdW-DF2 force constants of an adsorbate by finite differences in our DFT code, 4 runs (149 atoms): 1,121 to 2,267 s each on 16 vCPUs (AMD EPYC, Intel Xeon)."]}